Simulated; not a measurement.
{"formula": "RbTiSeS2", "space_group": "P-1", "property": "spin–orbit splittings at the band edges", "method": {"name": "r²SCAN with spin–orbit coupling", "program": "dft", "known_error": "In our tests on 11 semiconductors with no atom heavier than tellurium, r²SCAN's split-off energies were typically 5% under the measured ones (in Carrier and Wei, arXiv:cond-mat/0403409), while its gaps are usually too narrow, and its spin splittings have had only one test against measurement (Sakano et al., arXiv:1205.3005)."}, "notes": ["The bands, and so the gap, were made self-consistent with spin–orbit coupling, with no atom moved.", "The crystal has an inversion, which with time reversal keeps every level twofold, so no band's spins are split.", "Coordinates of k are in the reciprocal axes of the conventional cell."], "caution": "The crystal's structure or ground state is in some doubt; see the notes after the results.", "values": {"r²SCAN_gap_without_the_coupling_eV": 0.9, "r²SCAN_gap_with_the_coupling_eV": 0.9, "valence_top_at": "near k = (0.32, −0.53, 0.19)", "conduction_bottom_at": "near k = (−0.56, 0.35, 0.48)", "valence_spin_splitting_meV": 0, "valence_spin_splitting_coefficient_α_eV_Å": 0, "conduction_spin_splitting_meV": 0, "conduction_spin_splitting_coefficient_α_eV_Å": 0}, "structure": {"cell": {"a": 6.31, "b": 6.323, "c": 7.992, "alpha": 92.18, "beta": 114.09, "gamma": 111.21}, "sites": [["Rb", "2i", 0.2259, 0.1572, 0.3791], ["Ti", "2i", 0.2262, 0.5135, 0.9389], ["Se", "2i", 0.2035, 0.6186, 0.6293], ["S", "2i", 0.2225, 0.6673, 0.2056], ["S", "2i", 0.3395, 0.211, 0.9759]], "relaxed_in": "r²SCAN+rVV10", "starting_structure": "a guess, made by putting other elements into another crystal's structure, and relaxing or resizing it with learned potentials"}, "ground_state": {"method": "r²SCAN+rVV10", "program": "dft", "energy_above_hull_meV_per_atom": 12, "magnetic_order": "none"}, "notes_on_the_results": {"notes": ["Without the coupling, neither edge is a threefold level that lies clear of the other bands, so no split-off energy is given.", "The remaining notes are on the crystal's structure and ground state.", "At its size, the gap in r²SCAN+rVV10 is typically 20 to 40% too narrow, by our tests, and can be under half the real one."]}, "run_times": {"this_property": ["r²SCAN single point (10 atoms, 48 k-points): 21 s on 4 vCPUs (Intel Xeon).", "r²SCAN single point (10 atoms, 168 k-points): 20 s on 16 vCPUs (Intel Xeon).", "r²SCAN single point with band energies, 2 runs (10 atoms, 90 k-points): 6 s (bands at 68 k-points) and 15 s (bands at 246 k-points) on 16 vCPUs.", "r²SCAN single point with band energies (10 atoms, 90 k-points, bands at 15 k-points): 24 s on 4 vCPUs (Intel Xeon).", "r²SCAN+SOC single point with band energies (10 atoms, 60 k-points, with a search for the band edges over many further k-points): 26 s on 16 vCPUs (Intel Xeon).", "Together these used 21 vCPU-minutes."]}}